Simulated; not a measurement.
{"formula": "Na2IrBr6", "space_group": "P-31m", "property": "magnetic ground state among collinear orders", "method": {"name": "r²SCAN+rVV10", "program": "The DFT code, and the DFT code for spin–orbit coupling, in r²SCAN's locally collinear form", "known_error": "On oxides and halides that come out as metals without a U in our tests, it told rightly whether a magnet has a net moment or is an antiferromagnet in 25 of 44, and gave moments to 32 of 38 that have no magnetic order. Its competing phases and elements may have used any of our builds. Put on one zero, their energies agreed within 0.13 meV per atom in nine of ten, but about one magnetic run in fifty ended in another state."}, "notes": ["The moments are spins alone, and a site's is that within a sphere whose radius is about 0.4 of its atom's shortest bond. That holds only a third to three quarters of a 4d or 5d ion's spin.", "The values with spin–orbit coupling rest on a further run, with no atom moved and the spins started along c. All the others leave it out.", "The ground state's two gaps alone don't show whether spin–orbit coupling has inverted the bands.", "Without a U, r²SCAN+rVV10 can turn an insulating oxide or halide with moments into a metal.", "The magnetic orders were compared without spin–orbit coupling, which is strong on Ir, and can change which is lowest.", "r²SCAN+rVV10 can give a metal moments that are too large, or that the real one lacks, and can choose the wrong order."], "caution": "Some of these results are doubtful; see the notes after them.", "structure": {"cell": {"a": 6.972, "c": 6.109}, "sites": [["Na", "2c", "1/3", "2/3", 0], ["Ir", "1a", 0, 0, 0], ["Br", "6k", 0.2888, 0, 0.2393]], "relaxed_in": "r²SCAN+rVV10", "starting_structure": "a calculated one, made by putting other elements into a structure from the Materials Project or the Crystallography Open Database and relaxing it with the learned potential PET-OMat"}, "values": {"magnetic_order": "ferromagnetic", "kind_of_order_is_decided_in_this_method": true, "net_moment_μB_per_formula_unit": 1.0, "magnetisation_T": 0.045, "site_moments_μB": {"Ir": 0.49, "Br": 0.05}, "spin_polarisation_at_fermi_level_percent": -96, "whole_band_gap_of_the_insulating_spin_eV": 2.22, "with_spin_orbit": {"sizes_of_spin_moments_μB": {"Ir": 0.06}, "net_spin_moment_μB_per_formula_unit": 0.1}, "without_it_on_the_same_k_points": {"sizes_of_spin_moments_μB": {"Ir": 0.49}, "net_spin_moment_μB_per_formula_unit": 1.0}, "list_of_orders": [{"order": "parallel spins", "energy_meV_per_magnetic_atom": 0}, {"order": "spins opposed in all of the Ir–Ir pairs at 6.11 Å and none at 6.97 Å", "energy_meV_per_magnetic_atom": 13.0}, {"order": "spins opposed in none of the Ir–Ir pairs at 6.11 Å and 2/3 at 6.97 Å", "energy_meV_per_magnetic_atom": 14.4}, {"order": "spins opposed in all of the Ir–Ir pairs at 6.11 Å and 2/3 at 6.97 Å", "energy_meV_per_magnetic_atom": 15.2}]}, "ground_state": {"method": "r²SCAN+rVV10", "program": "The DFT code, and the DFT code for spin–orbit coupling, in r²SCAN's locally collinear form", "energy_above_hull_meV_per_atom": 50}, "notes_on_the_results": {"notes": ["By their coarse meshes of k-points, the list's energies can be several meV off.", "The polarisation is averaged over about 0.1 eV, and is negative since it favours the minority spin.", "This is the lowest state found from 12 collinear starts. The list's distances and energies, per Ir, are from rougher runs with fewer k-points, on the structure relaxed from parallel spins. With the two compared states relaxed and with the full k-points, the best other state lies 10.4 meV per Ir higher. The list leaves out further states, from +18.4 up.", "The Ir ions lie on a symmetry axis and, by a rough count from the net moment, may have their d level partly filled. Uniform strains that split it led to no clearly lower state, but no run started from a Jahn–Teller distortion that alternates from ion to ion. So r²SCAN+rVV10 could have missed a gap that needs such a distortion, or an order of the orbitals or charges.", "It is a half-metal, with its gap in the majority spin.", "The run with the coupling has a gap of 0.22 eV, and the ground state has none without it, where one under 0.05 eV counts as none.", "With spin–orbit coupling, Ir's spin density can point many ways within each atom, and r²SCAN has no unique form for that. The run with it takes the locally collinear form, which follows the spin's direction at each point. The gap and Ir's spin can depend strongly on that choice, and on the code. The projected form, which is the DFT code's default and takes only the spin along one axis, tends to give narrower gaps, and the multicollinear form wider ones. None is known to be the most accurate.", "The integral of the spin density's size, whatever its direction, is 0.99 μB per formula unit with the coupling and 1.05 without it."]}}